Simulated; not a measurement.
{"formula": "Cs2Mg2BiSb", "space_group": "P4mm", "property": "relaxed structure and formation energy", "method": {"name": "r²SCAN+rVV10", "program": "our DFT code"}, "notes": ["A learned potential took the relaxation's first steps, and DFT finished it. No distortion of lower symmetry was looked for, except any that an order of spins or orbitals brings, so the crystal may be unstable against one.", "The values with spin–orbit coupling rest on a further run, with no atom moved. All the others leave it out. In our tests on six compounds, our DFT code and VASP differed by 0.01 eV per atom on average in the coupling's effect on the formation energy.", "The hull is built from a list of measured and predicted phases of these elements, in the same method. Most of those were relaxed by a learned potential and then loosely by DFT, which in a few left the potential's cell as it was.", "Without spin–orbit coupling, which lowers free atoms of Tl, Pb, Bi and Po, the cohesive energy is too high.", "A label such as Cs1 counts that element's sites, in the structure's order.", "Our list of phases has no other structure of this formula, so none was compared.", "Its two gaps alone don't show whether spin–orbit coupling has inverted the bands.", "Without spin–orbit coupling, the gap in r²SCAN+rVV10 of a compound of Pb, Bi or Po can be far wider than the real one, as it is in PbTe and Bi₂Te₃.", "With spin–orbit coupling a gap in r²SCAN+rVV10 is usually too narrow, unless the bands are inverted, so it needn't be nearer the real one than the gap without."], "values": {"formation_energy_eV_per_atom": -0.699, "energy_above_hull_meV_per_atom": 1, "cohesive_energy_eV_per_atom": 2.45, "band_gap_eV": 1.05, "gap_is_direct": false, "least_direct_gap_eV": 1.14, "density_g_per_cm3": 4.88, "volume_Å3_per_atom": 36.59, "magnetic_order": "none", "formation_energy_with_spin_orbit_eV_per_atom": -0.688, "band_gap_with_spin_orbit_eV": 0.62, "least_direct_gap_with_spin_orbit_eV": 0.72, "dimensions_of_bonding": 3, "is_polar": true, "nearest_neighbours_Å": {"Mg–Sb": 2.94, "Mg–Bi": 2.99, "Cs–Bi": 3.84, "Cs–Sb": 3.84}, "neighbours": {"Cs1": "4 Sb at 3.84 Å, 4 Mg at 4.02 Å, 1 Bi at 4.12 Å and 4 Cs at 4.32 Å [1 more Bi at 4.83 Å]", "Cs2": "4 Bi at 3.84 Å, 4 Mg at 4.08 Å, 1 Sb at 4.12 Å and 4 Cs at 4.32 Å [1 more Sb at 4.83 Å]", "Mg": "2 Sb at 2.94 Å, 2 Bi at 2.99 Å, 4 Mg at 3.50 Å and 4 Cs (2 at 4.02 and 2 at 4.08 Å)", "Bi": "4 Mg at 2.99 Å and 5 Cs (4 at 3.84 and 1 at 4.12 Å) [1 more Cs at 4.83 Å]", "Sb": "4 Mg at 2.94 Å and 5 Cs (4 at 3.84 and 1 at 4.12 Å) [1 more Cs at 4.83 Å]"}, "lowest_mixture_of_other_formulas": [{"formula": "CsMgBi", "space_group": "P4/nmm", "share_of_atoms": 0.5, "formation_energy_eV_per_atom": -0.643, "structure_is_by_analogy": true}, {"formula": "CsMgSb", "space_group": "P4/nmm", "share_of_atoms": 0.5, "formation_energy_eV_per_atom": -0.757, "structure_is_by_analogy": true}], "energy_above_that_mixture_meV_per_atom": 1}, "structure": {"cell": {"a": 4.952, "c": 8.952}, "sites": [["Cs", "1a", 0, 0, 0], ["Cs", "1b", 0.5, 0.5, 0.2835], ["Mg", "2c", 0.5, 0, 0.6463], ["Bi", "1a", 0, 0, 0.46], ["Sb", "1b", 0.5, 0.5, 0.8235]], "relaxed_in": "r²SCAN+rVV10", "before_relaxation": {"source": "a calculated one from the Open Quantum Materials Database", "space_group": "P4mm", "cell": {"a": 4.979, "c": 9.101}, "sites": [["Cs", "1a", 0, 0, 0], ["Cs", "1b", 0.5, 0.5, 0.2945], ["Mg", "2c", 0.5, 0, 0.6524], ["Bi", "1a", 0, 0, 0.466], ["Sb", "1b", 0.5, 0.5, 0.8298]]}}, "notes_on_the_results": {"notes": ["The formation energy is relative to bcc Cs, hcp Mg, rhombohedral Bi and rhombohedral Sb.", "The relaxed crystal is itself among the listed phases, one from OQMD.", "No moments survive from a start with parallel spins.", "The band gap is indirect, from Z to Γ. The least direct gap lies at Γ."], "on_the_method": {"known_error": "On compounds with a large volume per atom in our tests, it missed measured formation enthalpies by 0.06 eV per atom and volumes by 1.7% on average. Its competing phases and elements may have used any of our builds. Put on one zero, their energies agreed within 0.13 meV per atom in nine of ten, but about one magnetic run in fifty ended in another state."}}, "run_times": {"relaxation_and_ground_state": ["The learned potential PET-MAD, first guess at the structure, which DFT may not use (6 atoms): 11 s on 4 vCPUs (AMD EPYC).", "Our DFT code, r²SCAN+rVV10 single point, 2 runs (6 atoms): 11 s (36 k-points) and 14 s (75 k-points, spin-polarised) on 4 vCPUs (Intel Xeon).", "Our DFT code, r²SCAN+rVV10 relaxation, 2 runs (6 atoms): 26 s (75 k-points, 7 steps) and 45 s (192 k-points, 5 steps) on 4 vCPUs (Intel Xeon).", "Our DFT code, r²SCAN+rVV10 single point with band energies, 2 runs (6 atoms, 75 k-points): 11 s (bands at 12 k-points) and 25 s (bands at 46 k-points) on 4 vCPUs (Intel Xeon).", "Our DFT code, r²SCAN+rVV10+SOC single point with band energies (6 atoms, 36 k-points, bands at 11 k-points): 29 s on 4 vCPUs (Intel Xeon).", "Our DFT code, r²SCAN+rVV10+SOC single point with band energies (6 atoms, 36 k-points, with a search for the band edges over many further k-points): 11 s on 16 vCPUs (Intel Xeon).", "Together these used 14 vCPU-minutes."]}}